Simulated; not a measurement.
{"formula": "CaBi2ScO6", "space_group": "R3", "property": "band gap", "method": {"name": "HSE06, without phonons or spin–orbit coupling, but for the values that name the coupling", "program": "dft", "known_error": "We have no test on such magnets, and in our tests on 44 magnetic insulators of 3d metals HSE06 missed the measured gap by 0.7 eV on average."}, "notes": ["The least direct gap is taken within one spin.", "That is with the moments along c, and is only an estimate, since a magnet's band edges may be other states in the two methods.", "Coordinates of k are in the reciprocal axes of the conventional cell.", "The remaining notes are on the crystal's structure and ground state.", "r²SCAN can choose the wrong magnetic order, or give one to a crystal that really has none."], "caution": "The crystal's structure or ground state is in some doubt; see the notes after the results.", "values": {"band_gap_eV": 0.74, "gap_type": "between opposite spins", "valence_top_at": "Γ", "conduction_bottom_at": "zone-boundary point k = (0, 0, 1.5)", "least_direct_gap_eV": 1.03, "least_direct_gap_at": "zone-boundary point k = (0, 0, 1.5)", "band_gap_with_spin_orbit_eV": 0.74, "sizes_of_the_largest_moments_within_atomic_spheres_μB": {"O": 0.18, "Bi": 0.12}}, "structure": {"cell": {"a": 5.776, "c": 15.01}, "sites": [["Ca", "3a", 0, 0, 0], ["Bi", "3a", 0, 0, 0.2144], ["Bi", "3a", 0, 0, 0.7213], ["Sc", "3a", 0, 0, 0.5074], ["O", "9b", 0.0183, 0.3995, 0.7809], ["O", "9b", 0.0582, 0.6715, 0.2748]], "relaxed_in": "r²SCAN", "starting_structure": "a calculated one from the Alexandria database"}, "ground_state": {"method": "r²SCAN", "program": "dft", "energy_above_hull_meV_per_atom": 92, "band_gap_eV": 0.18, "band_gap_with_spin_orbit_eV": 0.18, "magnetic_order": "ferromagnetic", "kind_of_order_is_decided_in_this_method": false}, "notes_on_the_results": {"notes": ["The valence top is in the majority spin, and the conduction bottom in the other.", "Spin–orbit coupling doesn't change the gap in r²SCAN on this structure, and so is taken not to change HSE06's.", "The coupling changes the ground state's gap by at most a third, and on average narrows its direct gaps by under a third of the least one, so the bands are taken not to be inverted by it.", "The remaining notes are on the crystal's structure and ground state.", "The magnetic order is undecided, since the lowest states are too close to rank with confidence.", "The gap depends on the order: in r²SCAN and on the same k-points, another state, with opposed spins and no net moment, has a gap that is 0.26 eV wider.", "By the formula's charges, its Bi has a partly filled s shell, so in the real crystal those ions may split into two valences, and have no moments. In our tests the lowest forms of BaBiO₃, SrBiO₃ and BiO₂ had two Bi sites and no moments."]}, "run_times": {"this_property": ["HSE06 single point with band energies, 2 runs (10 atoms, 4×4×4 k-mesh, spin-polarised): 30 s (bands at 1 k-point) and 38 s (bands at 3 k-points) on 16 vCPUs (AMD EPYC)."]}}